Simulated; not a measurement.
{"subject": "A step of wet etching: the Si–N bond of Si(OSiH₃)(NH₂)₂–NHSiH₃, attacked in water by HF₂⁻ with NH₄⁺, with 3 further water molecules", "context": "The cluster is a free molecule that stands for one site of silicon oxynitride, with no lattice to hold it. The etchant is met in buffered HF. Clusters and etchants are crossed systematically, so this needn't be a workable etch, and one step's rate isn't a film's etch rate.", "cluster_smiles": "N[Si:1](N)(O[SiH3])[NH:2][SiH3]", "etchant_smiles": "[F-:3].F.[NH4+]", "numbered_atoms": "1 is the centre, 2 leaves it, and 3 or an atom like it attacks. Protons on N, O, S and halogens are free to move, so the names are of the starting forms.", "total_charge": 0, "method": {"search": "A learned potential (OrbMol-v2), with a correction for the solvent that we fitted to DFT, searched at random for the complexes, intermediates and saddles, with protons passing directly or by way of the other molecules. It kept only paths on which the named etchant breaks the named bond, though a water may bind the centre too, and which leave the cluster's other bonds whole. So an attack by another of the molecules, on another bond or on a capping group may be faster. Most of that search ran on a quicker network that we taught to copy the potential, which then refined the lowest. All structures are closed shells, so no path by way of radicals, or of the solid's own electrons and holes, was searched.", "structures_and_vibrations": "B3LYP-D4 in PySCF, in a C-PCM continuum of water with SMD's radii (but at least 2 Å for metals), then converged the lowest candidates, followed each saddle downhill to both its ends by relaxations in short steps, and gave the vibrations, by differences of its forces. Its basis is def2-SVP on H to F, and def2-TZVP on heavier atoms without the main groups' f functions, with diffuse functions on N, chalcogens and halogens. Every structure, vibration and energy here is from DFT or beyond. ", "energies": "Final energies are single points by PySCF, in the def2-TZVPD basis with density fitting, in SMD's continuum of water at 25 °C, with SMD18's radii for Br and I and at least 2 Å for each metal. Elements past Kr have def2's scalar-relativistic core potentials, and there is no other relativity, no spin–orbit coupling and no counterpoise correction. The second continuum is C-PCM, with 1.2 times the van der Waals radii (1.32 Å for H, and at least 2.4 Å for metals) and no surface tensions. The values in a vacuum are on the same structures. There most ions with two or more negative charges don't bind their last electrons, which only the basis holds in. CCSD(T) is a composite estimate of its basis limit in a vacuum, with ωB97M-V's solvation energy added: Hartree–Fock in quadruple zeta, MP2's correlation extrapolated from triple and quadruple zeta (both by PySCF), and Psi4's DLPNO-CCSD(T) less its local MP2 in triple zeta, with its normal cut-offs, but for a tight one on pairs and looser ones on triples. The bases are jun-cc-pV(n+d)Z for H, B to F and Al to Cl, cc-pwCVnZ for the d block, and aug-cc-pwCVnZ less its highest diffuse shell for the heavier p block, with core potentials from Cu on. The d block's outer cores and the heavier p block's d shells are correlated, and other cores are frozen. On 14 small reactions of ours, the local approximation was 0.014 eV (0.6% of their mean size) from canonical CCSD(T) on average, and at most 0.04 eV (3%), and bound every complex a little too weakly. ωB97M-V was repeated in def2-QZVPPD, as a check of the basis. Psi4 repeated ωB97M-V as a second code, with PCMSolver's IEF-PCM on the same spheres, in the median of five tilings. It began from PySCF's orbitals in a small basis, and took from PySCF SMD's surface tensions and any core potentials' integrals.", "charges_and_bond_orders": "Charges, Wiberg's bond orders (both in intrinsic atomic orbitals) and frontier levels are ωB97M-V's in SMD. Atoms are numbered by their lines in that point's own structure, and angles are in degrees.", "free_energies": "A free energy adds to each method's energy the zero-point and thermal terms of a rigid rotor and harmonic oscillator, with Grimme's free-rotor entropy for soft modes, at 1 mol/L. Each state is the lowest arrangement that was found for it, with no symmetry number or entropy of conformers, so values are for one bond. Changes of conformer and of hydrogen bonds, the moves of protons away from an intermediate's centre or within the reactants' and products' complexes, and a metal's uptake of water are all taken to be fast.", "barriers_and_rates": "The barrier is the largest rise in free energy along the path, from the separate reactants, their complex, or any intermediate that is reached before that rise's top. B3LYP-D4, with estimated thermal terms, judges which minima off the path are so reached. But where such a minimum seemed deep enough to raise the barrier, and its way in lay within about 30 kJ/mol of that top, ωB97M-V at 25 °C settles it for all methods. Every method's barrier is along the path that is lowest by ωB97M-V, which needn't be its own lowest. Rates are Eyring's, with no tunnelling or recrossing. The continuum is that of pure water at 25 °C at every temperature, which is a rough stand-in for a hot or concentrated bath, and its own entropy is counted in the energy. Bringing molecules together costs a gas's entropy here, so a barrier from the separate reactants probably grows too fast with temperature, by roughly 15 kJ/mol in 100 K, and these rates give no reliable activation energy."}, "known_errors": "These calculations missed their check against measurements, in every method. On 31 measured rates of molecules in water, ωB97M-V's barriers are 13 kJ/mol (17%) off on average, which is over a hundredfold in rate. It orders 49 of 53 clearly different pairs of molecules' rates rightly, but its differences are about as far off as the measured ones are large. Against 19 etch rates of Si, Ge and their compounds, each taken as one site's barrier, it's 27 kJ/mol (30%) off, and orders only 16 of 21 clear pairs rightly, so it doesn't predict selectivities. Its 22 activation energies are 30 kJ/mol (51%) too low on average. No molecule tested an oxidation, fluoride's attack on Si, or any bond of Si or Ge but Si–O, and nothing tested HfO₂, ZrO₂, a low-k film or any III–V compound but AlN. For Si–N bonds, ωB97M-V's barriers are 38 kJ/mol (40%) too low on average against six etch rates of silicon nitride, and they wrongly make it faster than silica in dilute HF. In our own tests, three new searches in place of the one, with an earlier and less thorough way of following them up, moved 102 barriers by 4 kJ/mol (6%) on average, 13 of them by over 10, and by at most 26. Converging and vibrating the structures again in a triple-zeta basis on every atom moved 21 smaller cases' barriers by 1.2 kJ/mol (1.4%) on average, and by at most 4. The forces leave out the grid's response. Adding it, on a finer grid, moved 34 structures' free energies by 0.3 kJ/mol on average (0.4% of a typical barrier), and by at most 3.", "separate_reactants": {"about": "The zero of every level is the cluster alone at 1 mol/L, and the etchant together with its waters at 1 mol/L, each in the continuum. That leaves out the coming together of HF₂⁻ and NH₄⁺ from a dilute bath, whose free energy is +11 kJ/mol by ωB97M-V at 1 mol/L, from three waters round each.", "cluster": {"centre": "Si2", "centre's_charge": 1.8, "centre's_neighbours": [{"atoms": "Si2–N4", "group": "NH(Si), which leaves", "length_ang": 1.722, "bond_order": 0.75, "charge": -1.2, "hydrogen_bonds_accepted": 0}, {"atoms": "Si2–N1", "group": "NH₂", "length_ang": 1.71, "bond_order": 0.82, "charge": -1.06, "hydrogen_bonds_accepted": 0, "angle_from_the_leaving_atom": 120}, {"atoms": "Si2–N3", "group": "NH₂", "length_ang": 1.702, "bond_order": 0.84, "charge": -1.05, "hydrogen_bonds_accepted": 0, "angle_from_the_leaving_atom": 108}, {"atoms": "Si2–O6", "group": "O(Si)", "length_ang": 1.654, "bond_order": 0.67, "charge": -1.02, "hydrogen_bonds_accepted": 0, "angle_from_the_leaving_atom": 101}], "highest_filled_eV": -9.398, "lowest_empty_eV": 0.854}, "etchant_with_its_waters": {"molecules": "HF₂⁻ + NH₄⁺ + 3 H₂O", "highest_filled_eV": -11.541}}, "mechanism": "associative: the centre takes a new group, and the bond breaks afterwards", "lowest_path_found": [{"point": "the reactants' complex", "molecules": "Si₃H₁₂N₃O⁺ + 2 F⁻ + NH₄⁺ + 3 H₂O", "free_energy_at_25_C_kJ_per_mol": {"ωB97M-V": 25.4, "PBE0-D3(BJ)": 15.5, "r²SCAN-D4": 13.2, "LC-ωPBE-D3(BJ)": 19.9, "ωB97M-V in C-PCM": 38.2}, "energy_without_thermal_terms_by_ωB97M-V_kJ_per_mol": -53.8, "centre": "Si2", "centre's_charge": 1.84, "centre's_neighbours": [{"atoms": "Si2–N6", "group": "NH(Si), which leaves", "length_ang": 1.689, "bond_order": 0.84, "charge": -1.2, "hydrogen_bonds_accepted": 0}, {"atoms": "Si2–N1", "group": "NH₃", "length_ang": 1.806, "bond_order": 0.59, "charge": -0.83, "hydrogen_bonds_accepted": 0, "angle_from_the_leaving_atom": 110}, {"atoms": "Si2–N3", "group": "NH₂", "length_ang": 1.705, "bond_order": 0.83, "charge": -1.02, "hydrogen_bonds_accepted": 1, "angle_from_the_leaving_atom": 113}, {"atoms": "Si2–O4", "group": "O(Si)", "length_ang": 1.623, "bond_order": 0.75, "charge": -1.0, "hydrogen_bonds_accepted": 0, "angle_from_the_leaving_atom": 108}]}, {"point": "saddle 1", "what": "Between the two ends of its descents, Si2–F8 forms.", "unstable_mode_per_cm": "84i", "that_mode_mostly_changes": ["Si2–F8"], "free_energy_at_25_C_kJ_per_mol": {"ωB97M-V": 26.5, "PBE0-D3(BJ)": 24.8, "r²SCAN-D4": 18.9, "LC-ωPBE-D3(BJ)": 22.2, "ωB97M-V in C-PCM": 43.4}, "energy_without_thermal_terms_by_ωB97M-V_kJ_per_mol": -47.9, "centre": "Si2", "centre's_charge": 1.81, "centre's_neighbours": [{"atoms": "Si2–N6", "group": "NH(Si), which leaves", "length_ang": 1.699, "bond_order": 0.82, "charge": -1.18, "hydrogen_bonds_accepted": 0}, {"atoms": "Si2–N1", "group": "NH₂", "length_ang": 1.71, "bond_order": 0.82, "charge": -1.01, "hydrogen_bonds_accepted": 1, "angle_from_the_leaving_atom": 125}, {"atoms": "Si2–N3", "group": "NH₃", "length_ang": 1.832, "bond_order": 0.57, "charge": -0.8, "hydrogen_bonds_accepted": 0, "angle_from_the_leaving_atom": 110}, {"atoms": "Si2–O4", "group": "O(Si)", "length_ang": 1.644, "bond_order": 0.7, "charge": -1.01, "hydrogen_bonds_accepted": 0, "angle_from_the_leaving_atom": 102}, {"atoms": "Si2–F8", "group": "F", "length_ang": 2.501, "bond_order": 0.12, "charge": -0.66, "hydrogen_bonds_accepted": 3, "angle_from_the_leaving_atom": 79}]}, {"point": "intermediate 1", "what": "an adduct", "molecules": "Si₃H₁₂N₃OF + F⁻ + NH₄⁺ + 3 H₂O", "free_energy_at_25_C_kJ_per_mol": {"ωB97M-V": -35.2, "PBE0-D3(BJ)": -33.4, "r²SCAN-D4": -41.8, "LC-ωPBE-D3(BJ)": -35.4, "ωB97M-V in C-PCM": -23.5}, "energy_without_thermal_terms_by_ωB97M-V_kJ_per_mol": -115.1, "centre": "Si2", "centre's_charge": 1.8, "centre's_neighbours": [{"atoms": "Si2–N6", "group": "NH(Si), which leaves", "length_ang": 1.734, "bond_order": 0.76, "charge": -1.18, "hydrogen_bonds_accepted": 0}, {"atoms": "Si2–N1", "group": "NH₃", "length_ang": 1.971, "bond_order": 0.44, "charge": -0.77, "hydrogen_bonds_accepted": 0, "angle_from_the_leaving_atom": 91}, {"atoms": "Si2–N3", "group": "NH₂", "length_ang": 1.743, "bond_order": 0.76, "charge": -1.01, "hydrogen_bonds_accepted": 1, "angle_from_the_leaving_atom": 125}, {"atoms": "Si2–O4", "group": "O(Si)", "length_ang": 1.68, "bond_order": 0.65, "charge": -1.02, "hydrogen_bonds_accepted": 0, "angle_from_the_leaving_atom": 118}, {"atoms": "Si2–F9", "group": "F", "length_ang": 1.736, "bond_order": 0.46, "charge": -0.63, "hydrogen_bonds_accepted": 0, "angle_from_the_leaving_atom": 90}], "imaginary_modes_counted_as_real_per_cm": ["47i", "11i", "6i"]}, {"point": "saddle 2", "what": "Between the two ends of its descents, H16 moves from O11 to N3 and H31 moves from N10 to O11.", "unstable_mode_per_cm": "632i", "that_mode_mostly_changes": ["O11–H16", "N3–H16"], "free_energy_at_25_C_kJ_per_mol": {"ωB97M-V": 0.2, "PBE0-D3(BJ)": -7.0, "r²SCAN-D4": -17.9, "LC-ωPBE-D3(BJ)": -5.0, "ωB97M-V in C-PCM": 13.4}, "energy_without_thermal_terms_by_ωB97M-V_kJ_per_mol": -70.0, "centre": "Si2", "centre's_charge": 1.82, "centre's_neighbours": [{"atoms": "Si2–N6", "group": "NH(Si), which leaves", "length_ang": 1.72, "bond_order": 0.8, "charge": -1.17, "hydrogen_bonds_accepted": 0}, {"atoms": "Si2–N1", "group": "NH₃", "length_ang": 1.962, "bond_order": 0.45, "charge": -0.78, "hydrogen_bonds_accepted": 0, "angle_from_the_leaving_atom": 91}, {"atoms": "Si2–N3", "group": "NH₃", "length_ang": 1.805, "bond_order": 0.61, "charge": -0.88, "hydrogen_bonds_accepted": 0, "angle_from_the_leaving_atom": 123}, {"atoms": "Si2–O4", "group": "O(Si)", "length_ang": 1.661, "bond_order": 0.69, "charge": -1.02, "hydrogen_bonds_accepted": 0, "angle_from_the_leaving_atom": 124}, {"atoms": "Si2–F9", "group": "F", "length_ang": 1.725, "bond_order": 0.48, "charge": -0.62, "hydrogen_bonds_accepted": 0, "angle_from_the_leaving_atom": 91}], "other_changing_bonds": [{"atoms": "N3–H16", "length_ang": 1.198, "bond_order": 0.53}, {"atoms": "N10–H31", "length_ang": 1.086, "bond_order": 0.69}, {"atoms": "O11–H16", "length_ang": 1.336, "bond_order": 0.34}]}, {"point": "intermediate 2", "what": "an adduct", "molecules": "Si₃H₁₃N₃OF⁺ + F⁻ + NH₃ + 3 H₂O", "free_energy_at_25_C_kJ_per_mol": {"ωB97M-V": -28.2, "PBE0-D3(BJ)": -28.0, "r²SCAN-D4": -33.3, "LC-ωPBE-D3(BJ)": -30.2, "ωB97M-V in C-PCM": -14.2}, "energy_without_thermal_terms_by_ωB97M-V_kJ_per_mol": -95.4, "centre": "Si2", "centre's_charge": 1.83, "centre's_neighbours": [{"atoms": "Si2–N6", "group": "NH(Si), which leaves", "length_ang": 1.713, "bond_order": 0.82, "charge": -1.17, "hydrogen_bonds_accepted": 0}, {"atoms": "Si2–N1", "group": "NH₃", "length_ang": 1.954, "bond_order": 0.46, "charge": -0.78, "hydrogen_bonds_accepted": 0, "angle_from_the_leaving_atom": 92}, {"atoms": "Si2–N3", "group": "NH₃", "length_ang": 1.834, "bond_order": 0.56, "charge": -0.81, "hydrogen_bonds_accepted": 0, "angle_from_the_leaving_atom": 119}, {"atoms": "Si2–O4", "group": "O(Si)", "length_ang": 1.655, "bond_order": 0.7, "charge": -1.01, "hydrogen_bonds_accepted": 0, "angle_from_the_leaving_atom": 126}, {"atoms": "Si2–F9", "group": "F", "length_ang": 1.715, "bond_order": 0.48, "charge": -0.62, "hydrogen_bonds_accepted": 0, "angle_from_the_leaving_atom": 91}]}, {"point": "saddle 3", "what": "Between the two ends of its descents, Si2–F9 forms.", "unstable_mode_per_cm": "64i", "that_mode_mostly_changes": ["Si2–F9"], "free_energy_at_25_C_kJ_per_mol": {"ωB97M-V": -5.2, "PBE0-D3(BJ)": 1.9, "r²SCAN-D4": -6.6, "LC-ωPBE-D3(BJ)": -5.8, "ωB97M-V in C-PCM": 15.7}, "energy_without_thermal_terms_by_ωB97M-V_kJ_per_mol": -80.4, "centre": "Si2", "centre's_charge": 1.85, "centre's_neighbours": [{"atoms": "Si2–N6", "group": "NH(Si), which leaves", "length_ang": 1.712, "bond_order": 0.78, "charge": -1.19, "hydrogen_bonds_accepted": 0}, {"atoms": "Si2–N1", "group": "NH₃", "length_ang": 1.903, "bond_order": 0.5, "charge": -0.76, "hydrogen_bonds_accepted": 0, "angle_from_the_leaving_atom": 109}, {"atoms": "Si2–N3", "group": "NH₃", "length_ang": 1.874, "bond_order": 0.53, "charge": -0.77, "hydrogen_bonds_accepted": 0, "angle_from_the_leaving_atom": 110}, {"atoms": "Si2–O4", "group": "O(Si)", "length_ang": 1.684, "bond_order": 0.62, "charge": -1.02, "hydrogen_bonds_accepted": 0, "angle_from_the_leaving_atom": 98}, {"atoms": "Si2–F8", "group": "F", "length_ang": 1.698, "bond_order": 0.52, "charge": -0.62, "hydrogen_bonds_accepted": 0, "angle_from_the_leaving_atom": 98}, {"atoms": "Si2–F9", "group": "F", "length_ang": 2.792, "bond_order": 0.06, "charge": -0.66, "hydrogen_bonds_accepted": 3, "angle_from_the_leaving_atom": 177}]}, {"point": "intermediate 3", "what": "an adduct", "molecules": "Si₃H₁₃N₃OF₂ + NH₃ + 3 H₂O", "free_energy_at_25_C_kJ_per_mol": {"ωB97M-V": -59.9, "PBE0-D3(BJ)": -51.6, "r²SCAN-D4": -62.5, "LC-ωPBE-D3(BJ)": -58.3, "ωB97M-V in C-PCM": -47.0}, "energy_without_thermal_terms_by_ωB97M-V_kJ_per_mol": -143.7, "centre": "Si2", "centre's_charge": 1.83, "centre's_neighbours": [{"atoms": "Si2–N6", "group": "NH(Si), which leaves", "length_ang": 1.804, "bond_order": 0.63, "charge": -1.17, "hydrogen_bonds_accepted": 1}, {"atoms": "Si2–N1", "group": "NH₃", "length_ang": 1.951, "bond_order": 0.45, "charge": -0.74, "hydrogen_bonds_accepted": 0, "angle_from_the_leaving_atom": 93}, {"atoms": "Si2–N3", "group": "NH₃", "length_ang": 1.96, "bond_order": 0.44, "charge": -0.75, "hydrogen_bonds_accepted": 0, "angle_from_the_leaving_atom": 93}, {"atoms": "Si2–O4", "group": "O(Si)", "length_ang": 1.726, "bond_order": 0.56, "charge": -1.03, "hydrogen_bonds_accepted": 0, "angle_from_the_leaving_atom": 90}, {"atoms": "Si2–F8", "group": "F", "length_ang": 1.724, "bond_order": 0.49, "charge": -0.64, "hydrogen_bonds_accepted": 0, "angle_from_the_leaving_atom": 178}, {"atoms": "Si2–F9", "group": "F", "length_ang": 1.727, "bond_order": 0.48, "charge": -0.62, "hydrogen_bonds_accepted": 1, "angle_from_the_leaving_atom": 91}]}, {"point": "saddle 4", "what": "Between the two ends of its descents, H21 moves from O11 to N6 and H30 moves from N1 to O11.", "unstable_mode_per_cm": "1006i", "that_mode_mostly_changes": ["O11–H30", "N1–H30"], "free_energy_at_25_C_kJ_per_mol": {"ωB97M-V": -10.8, "PBE0-D3(BJ)": -11.1, "r²SCAN-D4": -23.9, "LC-ωPBE-D3(BJ)": -13.8, "ωB97M-V in C-PCM": -0.4}, "energy_without_thermal_terms_by_ωB97M-V_kJ_per_mol": -85.6, "centre": "Si2", "centre's_charge": 1.84, "centre's_neighbours": [{"atoms": "Si2–N6", "group": "NH₂(Si), which leaves", "length_ang": 1.964, "bond_order": 0.45, "charge": -0.94, "hydrogen_bonds_accepted": 0}, {"atoms": "Si2–N1", "group": "NH₃", "length_ang": 1.851, "bond_order": 0.58, "charge": -0.87, "hydrogen_bonds_accepted": 0, "angle_from_the_leaving_atom": 91}, {"atoms": "Si2–N3", "group": "NH₃", "length_ang": 1.969, "bond_order": 0.45, "charge": -0.75, "hydrogen_bonds_accepted": 0, "angle_from_the_leaving_atom": 87}, {"atoms": "Si2–O4", "group": "O(Si)", "length_ang": 1.717, "bond_order": 0.57, "charge": -1.03, "hydrogen_bonds_accepted": 0, "angle_from_the_leaving_atom": 87}, {"atoms": "Si2–F8", "group": "F", "length_ang": 1.7, "bond_order": 0.51, "charge": -0.63, "hydrogen_bonds_accepted": 0, "angle_from_the_leaving_atom": 175}, {"atoms": "Si2–F9", "group": "F", "length_ang": 1.717, "bond_order": 0.48, "charge": -0.62, "hydrogen_bonds_accepted": 1, "angle_from_the_leaving_atom": 88}], "other_changing_bonds": [{"atoms": "N1–H30", "length_ang": 1.261, "bond_order": 0.47}, {"atoms": "O11–H21", "length_ang": 1.826, "bond_order": 0.09}, {"atoms": "O11–H30", "length_ang": 1.254, "bond_order": 0.4}]}, {"point": "intermediate 4", "what": "an adduct", "molecules": "Si₃H₁₃N₃OF₂ + NH₃ + 3 H₂O", "free_energy_at_25_C_kJ_per_mol": {"ωB97M-V": -24.8, "PBE0-D3(BJ)": -16.9, "r²SCAN-D4": -27.4, "LC-ωPBE-D3(BJ)": -23.0, "ωB97M-V in C-PCM": -12.9}, "energy_without_thermal_terms_by_ωB97M-V_kJ_per_mol": -108.7, "centre": "Si2", "centre's_charge": 1.82, "centre's_neighbours": [{"atoms": "Si2–N6", "group": "NH₂(Si), which leaves", "length_ang": 1.956, "bond_order": 0.45, "charge": -0.94, "hydrogen_bonds_accepted": 0}, {"atoms": "Si2–N1", "group": "NH₂", "length_ang": 1.809, "bond_order": 0.65, "charge": -0.98, "hydrogen_bonds_accepted": 1, "angle_from_the_leaving_atom": 93}, {"atoms": "Si2–N3", "group": "NH₃", "length_ang": 1.993, "bond_order": 0.43, "charge": -0.75, "hydrogen_bonds_accepted": 0, "angle_from_the_leaving_atom": 86}, {"atoms": "Si2–O4", "group": "O(Si)", "length_ang": 1.728, "bond_order": 0.56, "charge": -1.03, "hydrogen_bonds_accepted": 0, "angle_from_the_leaving_atom": 88}, {"atoms": "Si2–F8", "group": "F", "length_ang": 1.716, "bond_order": 0.5, "charge": -0.64, "hydrogen_bonds_accepted": 0, "angle_from_the_leaving_atom": 171}, {"atoms": "Si2–F9", "group": "F", "length_ang": 1.73, "bond_order": 0.47, "charge": -0.62, "hydrogen_bonds_accepted": 1, "angle_from_the_leaving_atom": 87}]}, {"point": "saddle 5", "what": "Between the two ends of its descents, Si2–N6 breaks.", "unstable_mode_per_cm": "87i", "that_mode_mostly_changes": ["Si2–N6"], "free_energy_at_25_C_kJ_per_mol": {"ωB97M-V": -7.1, "PBE0-D3(BJ)": 6.2, "r²SCAN-D4": -9.4, "LC-ωPBE-D3(BJ)": 4.9, "ωB97M-V in C-PCM": -0.5}, "energy_without_thermal_terms_by_ωB97M-V_kJ_per_mol": -82.2, "centre": "Si2", "centre's_charge": 1.88, "centre's_neighbours": [{"atoms": "Si2–N6", "group": "NH₂(Si), which leaves", "length_ang": 2.781, "bond_order": 0.1, "charge": -0.99, "hydrogen_bonds_accepted": 0}, {"atoms": "Si2–N1", "group": "NH₂", "length_ang": 1.767, "bond_order": 0.72, "charge": -0.99, "hydrogen_bonds_accepted": 1, "angle_from_the_leaving_atom": 81}, {"atoms": "Si2–N3", "group": "NH₃", "length_ang": 1.908, "bond_order": 0.51, "charge": -0.76, "hydrogen_bonds_accepted": 0, "angle_from_the_leaving_atom": 73}, {"atoms": "Si2–O4", "group": "O(Si)", "length_ang": 1.677, "bond_order": 0.65, "charge": -1.03, "hydrogen_bonds_accepted": 0, "angle_from_the_leaving_atom": 169}, {"atoms": "Si2–F8", "group": "F", "length_ang": 1.688, "bond_order": 0.52, "charge": -0.64, "hydrogen_bonds_accepted": 0, "angle_from_the_leaving_atom": 89}, {"atoms": "Si2–F9", "group": "F", "length_ang": 1.696, "bond_order": 0.5, "charge": -0.63, "hydrogen_bonds_accepted": 0, "angle_from_the_leaving_atom": 77}]}, {"point": "the products' complex", "molecules": "Si₂H₁₀N₂O₂F₂ + SiH₅N + NH₃ + 2 H₂O", "free_energy_at_25_C_kJ_per_mol": {"ωB97M-V": -95.1, "PBE0-D3(BJ)": -81.8, "r²SCAN-D4": -97.6, "LC-ωPBE-D3(BJ)": -88.3, "ωB97M-V in C-PCM": -89.9}, "energy_without_thermal_terms_by_ωB97M-V_kJ_per_mol": -174.8, "centre": "Si2", "centre's_charge": 1.87, "centre's_neighbours": [{"atoms": "Si2–N6", "group": "NH₂(Si), which leaves", "length_ang": 3.853, "bond_order": 0, "charge": -1.02, "hydrogen_bonds_accepted": 1}, {"atoms": "Si2–N1", "group": "NH₃", "length_ang": 1.95, "bond_order": 0.44, "charge": -0.74, "hydrogen_bonds_accepted": 0}, {"atoms": "Si2–N3", "group": "NH₃", "length_ang": 1.935, "bond_order": 0.46, "charge": -0.76, "hydrogen_bonds_accepted": 0}, {"atoms": "Si2–O4", "group": "O(Si)", "length_ang": 1.733, "bond_order": 0.56, "charge": -1.04, "hydrogen_bonds_accepted": 0}, {"atoms": "Si2–F8", "group": "F", "length_ang": 1.731, "bond_order": 0.48, "charge": -0.65, "hydrogen_bonds_accepted": 0}, {"atoms": "Si2–F9", "group": "F", "length_ang": 1.71, "bond_order": 0.5, "charge": -0.66, "hydrogen_bonds_accepted": 0}, {"atoms": "Si2–O13", "group": "OH", "length_ang": 1.726, "bond_order": 0.59, "charge": -0.92, "hydrogen_bonds_accepted": 1}]}], "another_path": {"mechanism": "associative: the centre takes a new group, and the bond breaks afterwards", "points": ["the reactants' complex", "saddle 1", "intermediate 1", {"point": "saddle 6", "what": "Between the two ends of its descents, H34 moves from N10 to N6.", "unstable_mode_per_cm": "856i", "that_mode_mostly_changes": ["N10–H34", "N6–H34"], "free_energy_at_25_C_kJ_per_mol": {"ωB97M-V": 8.1, "PBE0-D3(BJ)": 3.3, "r²SCAN-D4": -5.2, "LC-ωPBE-D3(BJ)": 4.6, "ωB97M-V in C-PCM": 17.7}, "energy_without_thermal_terms_by_ωB97M-V_kJ_per_mol": -69.0, "centre": "Si2", "centre's_charge": 1.81, "centre's_neighbours": [{"atoms": "Si2–N6", "group": "NH₂(Si), which leaves", "length_ang": 1.813, "bond_order": 0.6, "charge": -1.05, "hydrogen_bonds_accepted": 0}, {"atoms": "Si2–N1", "group": "NH₃", "length_ang": 1.953, "bond_order": 0.46, "charge": -0.78, "hydrogen_bonds_accepted": 0, "angle_from_the_leaving_atom": 89}, {"atoms": "Si2–N3", "group": "NH₂", "length_ang": 1.719, "bond_order": 0.82, "charge": -1.01, "hydrogen_bonds_accepted": 1, "angle_from_the_leaving_atom": 119}, {"atoms": "Si2–O4", "group": "O(Si)", "length_ang": 1.662, "bond_order": 0.69, "charge": -1.01, "hydrogen_bonds_accepted": 0, "angle_from_the_leaving_atom": 114}, {"atoms": "Si2–F8", "group": "F", "length_ang": 1.724, "bond_order": 0.47, "charge": -0.62, "hydrogen_bonds_accepted": 0, "angle_from_the_leaving_atom": 89}], "other_changing_bonds": [{"atoms": "N6–H34", "length_ang": 1.227, "bond_order": 0.5}, {"atoms": "N10–H34", "length_ang": 1.397, "bond_order": 0.35}]}, {"point": "intermediate 5", "what": "an adduct", "molecules": "Si₃H₁₃N₃OF⁺ + F⁻ + NH₃ + 3 H₂O", "free_energy_at_25_C_kJ_per_mol": {"ωB97M-V": -3.1, "PBE0-D3(BJ)": -1.7, "r²SCAN-D4": -8.6, "LC-ωPBE-D3(BJ)": -6.3, "ωB97M-V in C-PCM": 17.1}, "energy_without_thermal_terms_by_ωB97M-V_kJ_per_mol": -75.8, "centre": "Si2", "centre's_charge": 1.82, "centre's_neighbours": [{"atoms": "Si2–N6", "group": "NH₂(Si), which leaves", "length_ang": 1.838, "bond_order": 0.56, "charge": -0.99, "hydrogen_bonds_accepted": 0}, {"atoms": "Si2–N1", "group": "NH₃", "length_ang": 1.968, "bond_order": 0.45, "charge": -0.77, "hydrogen_bonds_accepted": 0, "angle_from_the_leaving_atom": 87}, {"atoms": "Si2–N3", "group": "NH₂", "length_ang": 1.712, "bond_order": 0.84, "charge": -1.01, "hydrogen_bonds_accepted": 1, "angle_from_the_leaving_atom": 119}, {"atoms": "Si2–O4", "group": "O(Si)", "length_ang": 1.654, "bond_order": 0.7, "charge": -1.01, "hydrogen_bonds_accepted": 0, "angle_from_the_leaving_atom": 113}, {"atoms": "Si2–F8", "group": "F", "length_ang": 1.71, "bond_order": 0.49, "charge": -0.62, "hydrogen_bonds_accepted": 0, "angle_from_the_leaving_atom": 90}]}, {"point": "saddle 7", "what": "Between the two ends of its descents, H28 moves from N1 to N10.", "unstable_mode_per_cm": "1086i", "that_mode_mostly_changes": ["N10–H28", "N1–H28"], "free_energy_at_25_C_kJ_per_mol": {"ωB97M-V": 17.7, "PBE0-D3(BJ)": 13.3, "r²SCAN-D4": 5.1, "LC-ωPBE-D3(BJ)": 13.4, "ωB97M-V in C-PCM": 26.3}, "energy_without_thermal_terms_by_ωB97M-V_kJ_per_mol": -54.3, "centre": "Si2", "centre's_charge": 1.81, "centre's_neighbours": [{"atoms": "Si2–N6", "group": "NH₂(Si), which leaves", "length_ang": 1.986, "bond_order": 0.43, "charge": -0.96, "hydrogen_bonds_accepted": 0}, {"atoms": "Si2–N1", "group": "NH₃", "length_ang": 1.795, "bond_order": 0.63, "charge": -0.9, "hydrogen_bonds_accepted": 0, "angle_from_the_leaving_atom": 88}, {"atoms": "Si2–N3", "group": "NH₂", "length_ang": 1.705, "bond_order": 0.85, "charge": -1.03, "hydrogen_bonds_accepted": 0, "angle_from_the_leaving_atom": 90}, {"atoms": "Si2–O4", "group": "O(Si)", "length_ang": 1.681, "bond_order": 0.65, "charge": -1.0, "hydrogen_bonds_accepted": 1, "angle_from_the_leaving_atom": 87}, {"atoms": "Si2–F8", "group": "F", "length_ang": 1.714, "bond_order": 0.49, "charge": -0.64, "hydrogen_bonds_accepted": 0, "angle_from_the_leaving_atom": 179}], "other_changing_bonds": [{"atoms": "N1–H28", "length_ang": 1.288, "bond_order": 0.44}, {"atoms": "N10–H28", "length_ang": 1.319, "bond_order": 0.42}]}, {"point": "intermediate 6", "what": "an adduct", "molecules": "Si₃H₁₂N₃OF + F⁻ + NH₄⁺ + 3 H₂O", "free_energy_at_25_C_kJ_per_mol": {"ωB97M-V": 6.4, "PBE0-D3(BJ)": 4.2, "r²SCAN-D4": 0.0, "LC-ωPBE-D3(BJ)": 7.0, "ωB97M-V in C-PCM": 11.5}, "energy_without_thermal_terms_by_ωB97M-V_kJ_per_mol": -82.2, "centre": "Si2", "centre's_charge": 1.81, "centre's_neighbours": [{"atoms": "Si2–N6", "group": "NH₂(Si), which leaves", "length_ang": 2.011, "bond_order": 0.41, "charge": -0.95, "hydrogen_bonds_accepted": 0}, {"atoms": "Si2–N1", "group": "NH₂", "length_ang": 1.741, "bond_order": 0.77, "charge": -1.01, "hydrogen_bonds_accepted": 1, "angle_from_the_leaving_atom": 89}, {"atoms": "Si2–N3", "group": "NH₂", "length_ang": 1.749, "bond_order": 0.75, "charge": -1.0, "hydrogen_bonds_accepted": 1, "angle_from_the_leaving_atom": 88}, {"atoms": "Si2–O4", "group": "O(Si)", "length_ang": 1.674, "bond_order": 0.64, "charge": -1.01, "hydrogen_bonds_accepted": 0, "angle_from_the_leaving_atom": 87}, {"atoms": "Si2–F8", "group": "F", "length_ang": 1.722, "bond_order": 0.48, "charge": -0.65, "hydrogen_bonds_accepted": 0, "angle_from_the_leaving_atom": 179}]}, {"point": "saddle 8", "what": "Between the two ends of its descents, Si2–N6 breaks.", "unstable_mode_per_cm": "76i", "that_mode_mostly_changes": ["Si2–N6"], "free_energy_at_25_C_kJ_per_mol": {"ωB97M-V": 12.7, "PBE0-D3(BJ)": 16.0, "r²SCAN-D4": 9.3, "LC-ωPBE-D3(BJ)": 18.3, "ωB97M-V in C-PCM": 21.2}, "energy_without_thermal_terms_by_ωB97M-V_kJ_per_mol": -67.2, "centre": "Si2", "centre's_charge": 1.86, "centre's_neighbours": [{"atoms": "Si2–N6", "group": "NH₂(Si), which leaves", "length_ang": 2.571, "bond_order": 0.16, "charge": -0.99, "hydrogen_bonds_accepted": 0}, {"atoms": "Si2–N1", "group": "NH₂", "length_ang": 1.726, "bond_order": 0.78, "charge": -1.01, "hydrogen_bonds_accepted": 1, "angle_from_the_leaving_atom": 80}, {"atoms": "Si2–N3", "group": "NH₂", "length_ang": 1.714, "bond_order": 0.81, "charge": -1.02, "hydrogen_bonds_accepted": 1, "angle_from_the_leaving_atom": 81}, {"atoms": "Si2–O4", "group": "O(Si)", "length_ang": 1.642, "bond_order": 0.69, "charge": -1.01, "hydrogen_bonds_accepted": 0, "angle_from_the_leaving_atom": 83}, {"atoms": "Si2–F8", "group": "F", "length_ang": 1.656, "bond_order": 0.56, "charge": -0.62, "hydrogen_bonds_accepted": 0, "angle_from_the_leaving_atom": 176}]}, "the products' complex"]}, "net_reaction": {"about": "That bond's reaction with the neutral reagent, between separate molecules in the continuum with no explicit water, each at 1 mol/L but for water, which is pure. Against eight measured equilibria, ωB97M-V's net reactions are 28 kJ/mol (109%) too favourable for the four in which HF replaces a borate's OH, and 6 (47%) off on average for the rest. Against the NBS tables (Wagman et al., J. Phys. Chem. Ref. Data 11, Suppl. 2, 1982), ωB97M-V in SMD hydrates a lone HF 14 kJ/mol (43%) too weakly, and a water 4 kJ/mol (16%) too strongly, which by itself makes the side with HF too high.", "smiles": "F + N[Si](N)(N[SiH3])O[SiH3] >> N[SiH3] + N[Si](N)(F)O[SiH3]", "free_energy_at_25_C_kJ_per_mol": {"ωB97M-V": -80.5, "PBE0-D3(BJ)": -75.7, "r²SCAN-D4": -84.8, "LC-ωPBE-D3(BJ)": -74.9, "CCSD(T)": -79.5, "ωB97M-V in C-PCM": -81.0}, "energy_without_thermal_terms_by_ωB97M-V_kJ_per_mol": -72.7}, "starts_in_the_search": 10313, "doubts": ["Some of these results are doubtful; see the notes after them."], "series": ["Si–NHSiH₃, with NH₂ or OSiH₃ on the centre, in which what changes is the number of OSiH₃ groups on the centre", "Si(OSiH₃)(NH₂)₂–NHSiH₃ with each etchant"], "structures_ang": {"the separate cluster": ["N -0.035 -0.396 -2.389", "Si -0.227 -0.539 -0.695", "N -1.629 -1.474 -0.460", "N 1.040 -1.217 0.255", "Si 2.023 -0.392 1.412", "O -0.251 1.017 -0.133", "Si -1.161 2.187 0.565", "H -0.049 -1.234 -2.967", "H 0.623 0.284 -2.763", "H -2.465 -1.341 -1.025", "H -1.845 -1.887 0.443", "H 1.264 -2.199 0.098", "H 1.221 0.198 2.516", "H 2.969 -1.380 1.990", "H 2.813 0.718 0.814", "H -0.248 3.176 1.188", "H -2.047 1.609 1.606", "H -1.997 2.869 -0.455"], "the reactants' complex": ["N 1.042 0.483 -0.297", "Si -0.257 -0.519 -1.050", "N -0.993 -1.297 0.277", "O 0.522 -1.468 -2.112", "Si 0.949 -2.956 -2.679", "N -1.323 0.474 -1.904", "Si -1.679 0.472 -3.603", "F 2.514 -0.551 1.621", "F 0.029 2.477 1.224", "N 0.803 -0.937 3.555", "O 2.378 2.029 2.500", "O -1.331 0.583 2.485", "O -2.124 2.825 -0.240", "H 1.648 -0.028 0.420", "H 1.680 0.869 -1.002", "H -0.422 -1.914 0.858", "H -1.902 -1.731 0.113", "H 2.422 -3.087 -2.605", "H 0.501 -3.069 -4.085", "H 0.305 -4.007 -1.855", "H -1.723 1.263 -1.371", "H -2.869 1.330 -3.813", "H -1.966 -0.906 -4.071", "H -0.562 1.002 -4.429", "H 0.642 1.303 0.234", "H -0.025 -0.356 3.279", "H 1.182 -0.599 4.444", "H 0.515 -1.914 3.668", "H 1.539 -0.851 2.785", "H 2.526 1.102 2.206", "H 1.520 2.269 2.080", "H -1.383 -0.043 1.728", "H -0.841 1.353 2.097", "H -1.301 2.771 0.314", "H -2.018 3.627 -0.773"], "saddle 1": ["N -0.909 1.107 0.729", "Si -0.242 -0.462 0.588", "N 1.477 -0.393 -0.039", "O 0.021 -0.930 2.142", "Si 0.377 -0.542 3.697", "N -1.046 -1.814 -0.053", "Si -1.459 -3.269 0.796", "F -0.498 0.238 -1.799", "F 2.641 1.976 -0.383", "N 0.827 2.536 -2.191", "O 1.275 -1.338 -2.875", "O 1.194 2.915 1.623", "O -3.103 0.299 -2.231", "H -1.559 1.235 1.506", "H -1.288 1.536 -0.112", "H 1.908 0.576 -0.129", "H 1.561 -0.827 -0.976", "H 1.812 -0.185 3.814", "H -0.452 0.605 4.141", "H 0.089 -1.724 4.542", "H -1.326 -1.759 -1.030", "H -2.153 -4.153 -0.172", "H -2.364 -3.017 1.946", "H -0.261 -3.975 1.318", "H 2.097 -0.925 0.583", "H 1.624 2.410 -1.496", "H 1.192 2.645 -3.141", "H 0.225 1.676 -2.130", "H 0.277 3.366 -1.949", "H 0.931 -2.242 -2.923", "H 0.498 -0.779 -2.618", "H 0.414 2.361 1.397", "H 1.835 2.648 0.918", "H -3.489 -0.068 -1.422", "H -2.126 0.273 -2.071"], "intermediate 1": ["N 0.998 0.453 -1.286", "Si 0.879 1.081 0.579", "N 1.968 -0.194 1.055", "O -0.755 0.699 0.507", "Si -2.003 1.036 1.521", "N 1.361 2.677 0.102", "Si 1.554 4.041 1.142", "F 0.134 -2.195 -1.709", "F 0.732 1.608 2.226", "N -2.391 -1.744 -1.153", "O 1.399 -2.257 -4.001", "O -2.080 -2.629 1.523", "O 0.551 -2.651 0.875", "H 0.388 1.007 -1.893", "H 1.940 0.523 -1.682", "H 2.665 -0.522 0.388", "H 2.403 -0.094 1.970", "H -1.899 0.297 2.804", "H -3.246 0.604 0.834", "H -2.104 2.489 1.805", "H 1.567 2.855 -0.879", "H 1.996 5.177 0.287", "H 0.301 4.456 1.824", "H 2.586 3.845 2.195", "H 0.695 -0.534 -1.398", "H -2.458 -1.996 -0.142", "H -1.387 -1.909 -1.462", "H -3.032 -2.329 -1.697", "H -2.645 -0.761 -1.286", "H 0.897 -2.235 -3.144", "H 0.890 -1.694 -4.601", "H -2.254 -2.101 2.316", "H -1.091 -2.615 1.405", "H 0.419 -2.590 -0.103", "H 1.022 -1.800 1.076"], "saddle 2": ["N -1.182 0.857 -0.864", "Si 0.211 1.094 0.498", "N 1.114 -0.242 -0.312", "O 0.512 2.584 -0.171", "Si 1.560 3.813 0.150", "N -0.931 0.814 1.752", "Si -0.613 0.798 3.455", "F -0.189 -2.757 -0.310", "F 1.471 1.280 1.662", "N -0.121 -2.324 -2.973", "O 1.014 0.073 -2.815", "O 0.477 -2.954 2.226", "O -2.560 -1.694 -0.359", "H -0.766 0.863 -1.803", "H -1.719 -0.024 -0.762", "H 1.172 -0.069 -1.495", "H 2.056 -0.364 0.066", "H 2.968 3.373 -0.006", "H 1.362 4.346 1.519", "H 1.280 4.889 -0.832", "H -1.900 0.629 1.499", "H 0.347 -0.266 3.851", "H -0.095 2.090 3.970", "H -1.907 0.517 4.129", "H -1.858 1.625 -0.834", "H 0.406 -3.018 -3.511", "H -1.069 -2.263 -3.358", "H -0.169 -2.612 -1.964", "H 0.638 -1.163 -0.227", "H 1.883 0.174 -3.230", "H 0.367 -1.356 -3.018", "H 0.606 -2.042 2.528", "H 0.223 -2.872 1.270", "H -1.678 -2.149 -0.276", "H -2.909 -1.649 0.544"], "intermediate 2": ["N -1.348 0.884 -1.039", "Si 0.067 1.135 0.286", "N 0.747 -0.485 -0.240", "O -1.117 1.044 1.440", "Si -1.191 1.230 3.076", "N 0.608 2.562 -0.492", "Si 1.946 3.560 -0.016", "F -0.670 -2.613 0.673", "F 1.313 1.254 1.458", "N 0.839 -0.835 -3.069", "O 0.408 -4.056 -1.256", "O 0.746 -2.542 2.893", "O -2.803 -1.515 -0.330", "H -1.020 0.840 -2.009", "H -1.902 0.022 -0.860", "H 0.789 -0.608 -1.297", "H 1.698 -0.621 0.116", "H -0.679 2.561 3.483", "H -0.412 0.174 3.769", "H -2.616 1.111 3.462", "H 0.103 2.892 -1.313", "H 1.783 4.141 1.340", "H 3.243 2.839 -0.053", "H 2.007 4.677 -0.995", "H -2.013 1.662 -0.994", "H 1.590 -1.491 -3.297", "H 1.025 0.016 -3.605", "H -0.021 -1.237 -3.449", "H 0.182 -1.292 0.127", "H 0.006 -3.521 -0.524", "H 1.080 -3.474 -1.640", "H 0.555 -1.679 3.289", "H 0.188 -2.568 2.074", "H -3.102 -2.065 -1.068", "H -2.028 -2.002 0.062"], "saddle 3": ["N -0.839 2.197 0.009", "Si 0.651 1.024 0.157", "N 1.175 -0.548 1.032", "O 0.008 0.113 -1.105", "Si -1.037 -1.003 -1.665", "N 1.976 1.697 -0.693", "Si 2.324 1.473 -2.372", "F 0.903 1.796 1.648", "F -1.598 -0.062 1.404", "N 2.277 -2.457 -0.806", "O -4.109 0.325 0.700", "O -1.122 1.171 3.683", "O -1.786 -2.608 2.050", "H -0.687 3.113 0.441", "H -1.123 2.345 -0.964", "H 1.857 -0.381 1.777", "H 1.580 -1.266 0.366", "H -2.420 -0.465 -1.715", "H -1.029 -2.233 -0.835", "H -0.622 -1.363 -3.044", "H -3.167 0.159 0.957", "H 1.220 1.927 -3.257", "H 3.529 2.287 -2.679", "H 2.619 0.060 -2.723", "H 0.350 -0.968 1.477", "H 3.161 -2.869 -0.501", "H 1.646 -3.237 -1.006", "H 2.587 2.332 -0.183", "H 2.461 -1.993 -1.698", "H -1.628 1.750 0.495", "H -4.139 0.118 -0.245", "H -0.312 1.631 3.415", "H -1.366 0.675 2.861", "H -1.599 -3.085 1.228", "H -1.739 -1.653 1.792"], "intermediate 3": ["N -1.537 0.742 -0.099", "Si -0.930 -0.837 -1.071", "N -0.535 -2.457 -2.099", "O -0.096 0.160 -2.207", "Si -0.443 0.910 -3.607", "N 0.572 -0.996 -0.085", "Si 2.112 -0.457 -0.650", "F -2.383 -0.722 -1.990", "F -1.797 -1.827 0.047", "N -0.046 2.936 2.337", "O 0.434 0.232 2.510", "O -1.865 -1.327 2.809", "O 2.989 -0.200 3.418", "H -2.346 1.179 -0.549", "H -0.801 1.451 -0.055", "H -1.244 -2.645 -2.815", "H 0.365 -2.390 -2.582", "H -0.864 -0.047 -4.666", "H -1.518 1.926 -3.449", "H 0.784 1.605 -4.076", "H 0.480 -0.105 1.579", "H 2.544 -0.995 -1.971", "H 3.129 -0.920 0.340", "H 2.204 1.023 -0.706", "H -0.490 -3.288 -1.502", "H -1.045 3.156 2.357", "H 0.382 3.454 3.109", "H 0.612 -1.843 0.483", "H 0.325 3.343 1.475", "H -1.807 0.537 0.867", "H 0.256 1.219 2.432", "H -1.915 -1.599 1.873", "H -1.074 -0.740 2.826", "H 2.067 -0.035 3.096", "H 3.480 -0.441 2.617"], "saddle 4": ["N -1.569 1.052 0.354", "Si -1.383 -0.475 -0.675", "N -1.191 -2.187 -1.627", "O -0.657 0.341 -2.001", "Si -1.147 1.034 -3.392", "N 0.430 -0.770 0.021", "Si 1.807 -0.261 -1.021", "F -2.951 -0.367 -1.321", "F -1.964 -1.411 0.641", "N 2.331 2.845 1.349", "O 0.181 1.086 2.154", "O -0.623 -2.921 2.580", "O 0.977 -0.916 3.645", "H -2.483 1.074 0.812", "H -1.515 1.903 -0.209", "H -0.448 -2.180 -2.331", "H -1.012 -2.982 -1.006", "H -2.098 2.151 -3.147", "H 0.052 1.577 -4.079", "H -1.803 0.051 -4.295", "H 0.485 -0.217 0.910", "H 1.767 -1.003 -2.295", "H 3.029 -0.658 -0.277", "H 1.803 1.201 -1.185", "H -2.059 -2.403 -2.128", "H 2.088 3.324 0.479", "H 2.596 3.572 2.017", "H 0.554 -1.743 0.326", "H 3.179 2.306 1.154", "H -0.709 1.137 1.272", "H 0.904 1.709 1.905", "H -1.137 -2.438 1.908", "H -0.035 -2.231 2.970", "H 1.903 -1.080 3.413", "H 0.700 -0.122 3.079"], "intermediate 4": ["N -1.341 1.656 0.555", "Si -1.223 0.250 -0.577", "N -1.109 -1.362 -1.743", "O -0.398 1.125 -1.816", "Si -0.793 2.008 -3.123", "N 0.525 -0.285 0.118", "Si 1.966 0.476 -0.626", "F -2.767 0.478 -1.289", "F -1.912 -0.814 0.600", "N 0.986 -3.144 0.152", "O 0.561 2.327 2.347", "O -0.863 -1.660 3.043", "O 1.374 -0.015 3.425", "H -2.147 1.569 1.177", "H -1.477 2.532 0.047", "H -0.193 -1.504 -2.177", "H -1.344 -2.225 -1.246", "H -1.677 3.154 -2.777", "H 0.458 2.547 -3.715", "H -1.483 1.191 -4.158", "H 0.521 -0.069 1.121", "H 2.129 -0.030 -2.001", "H 3.123 0.010 0.183", "H 1.907 1.946 -0.544", "H -1.780 -1.274 -2.510", "H 0.146 -3.683 0.376", "H 1.373 -3.547 -0.704", "H 0.658 -1.334 0.101", "H 1.661 -3.339 0.895", "H -0.133 2.074 1.637", "H 1.237 2.838 1.877", "H -1.246 -1.370 2.193", "H -0.065 -1.099 3.158", "H 2.176 -0.299 2.963", "H 1.150 0.873 3.039"], "saddle 5": ["N 1.019 2.222 0.050", "Si -0.445 1.461 -0.582", "N -1.571 -0.046 -0.906", "O -1.468 2.651 -1.172", "Si -1.589 3.495 -2.570", "N 1.021 -0.819 0.041", "Si 2.235 -1.120 -1.165", "F -1.098 1.421 0.975", "F 0.308 1.090 -2.055", "N -0.649 -4.027 0.429", "O -0.003 -0.744 3.372", "O 1.842 1.080 2.410", "O -1.852 -1.728 1.457", "H 0.815 3.089 0.550", "H 1.731 2.425 -0.650", "H -1.683 -0.651 -0.066", "H -2.509 0.280 -1.161", "H -2.627 4.539 -2.384", "H -0.304 4.153 -2.920", "H -1.994 2.618 -3.699", "H 0.406 -1.611 0.233", "H 1.568 -1.560 -2.412", "H 3.014 0.118 -1.391", "H 3.204 -2.189 -0.782", "H -0.455 -0.306 4.108", "H -1.230 -4.856 0.574", "H 2.785 0.860 2.378", "H -1.430 -2.571 1.124", "H 0.259 -4.232 0.855", "H 0.657 -0.084 3.050", "H -1.243 -0.632 -1.677", "H 1.372 -0.480 0.938", "H 1.622 1.483 1.511", "H -0.488 -3.958 -0.579", "H -1.218 -1.371 2.117"], "the products' complex": ["N -1.111 -0.789 2.814", "Si 0.456 -0.403 1.719", "N 2.085 -0.023 0.746", "O -0.283 1.058 1.149", "Si -0.200 2.609 1.632", "N -1.590 0.275 -1.474", "Si -3.046 0.729 -0.651", "F 1.113 0.453 3.072", "F 1.188 -1.815 2.347", "N 1.208 -0.923 -3.300", "O 1.412 -3.002 -0.955", "O 1.442 1.332 -1.782", "O -0.173 -1.345 0.416", "H -1.156 -1.776 3.079", "H -1.974 -0.574 2.307", "H 1.383 0.527 -2.391", "H 0.307 -0.979 -3.780", "H -0.940 3.441 0.648", "H 1.198 3.117 1.690", "H -0.824 2.826 2.966", "H 2.732 0.557 1.286", "H -3.159 0.076 0.678", "H -4.188 0.263 -1.478", "H -3.161 2.194 -0.438", "H 1.894 0.474 -0.143", "H 1.251 -1.712 -2.644", "H 2.139 1.887 -2.158", "H -0.785 0.899 -1.415", "H 2.588 -0.882 0.509", "H 0.804 -2.419 -0.420", "H 0.952 -3.851 -1.022", "H -1.127 -0.245 3.681", "H -1.686 -0.068 -2.430", "H -0.679 -0.828 -0.251", "H 1.928 -1.082 -4.008"], "saddle 6": ["N 1.701 0.068 -0.216", "Si 0.174 -0.384 -1.347", "N 0.889 0.471 -2.656", "O 0.430 -1.977 -0.945", "Si -0.326 -3.404 -1.270", "N -0.898 0.509 -0.189", "Si -2.460 1.147 -0.765", "F -1.212 -0.776 -2.295", "F 0.746 2.543 0.782", "N -1.403 -1.122 1.804", "O 0.830 1.534 3.144", "O 1.516 -1.030 2.537", "O 0.585 3.331 -1.745", "H 1.675 -0.439 0.684", "H 2.593 -0.172 -0.657", "H 1.893 0.630 -2.709", "H 0.486 0.379 -3.585", "H -0.341 -3.689 -2.725", "H 0.441 -4.467 -0.577", "H -1.717 -3.398 -0.755", "H 1.456 2.047 3.676", "H -2.868 2.166 0.232", "H -2.342 1.784 -2.091", "H -3.453 0.053 -0.777", "H 1.719 1.071 0.027", "H 0.628 2.447 -2.166", "H -0.369 1.280 0.274", "H -1.926 -1.954 1.523", "H -1.930 -0.663 2.551", "H 1.339 -0.104 2.848", "H 0.817 1.978 2.244", "H 2.322 -1.308 2.995", "H -0.501 -1.419 2.193", "H -1.147 -0.255 0.738", "H 0.654 3.123 -0.780"], "intermediate 5": ["N 1.871 -0.563 -0.354", "Si 0.207 -0.675 -1.399", "N 0.948 0.219 -2.657", "O 0.242 -2.310 -1.157", "Si -0.792 -3.572 -1.401", "N -0.611 0.229 -0.024", "Si -2.225 0.982 -0.295", "F -1.285 -0.731 -2.231", "F 1.284 1.994 0.855", "N -0.875 -1.603 2.039", "O 1.869 0.531 2.991", "O -0.241 3.661 2.235", "O 0.955 3.036 -1.602", "H 1.808 -1.116 0.507", "H 2.675 -0.934 -0.870", "H 1.958 0.269 -2.767", "H 0.476 0.289 -3.556", "H -1.035 -3.789 -2.847", "H -0.149 -4.776 -0.826", "H -2.084 -3.330 -0.714", "H 1.646 1.102 2.215", "H -2.458 1.833 0.895", "H -2.193 1.814 -1.511", "H -3.239 -0.085 -0.355", "H 2.095 0.400 -0.064", "H 0.894 2.176 -2.068", "H 0.046 0.951 0.363", "H -0.017 -2.151 2.134", "H -1.635 -2.269 1.883", "H 0.317 3.036 1.708", "H 1.347 0.893 3.721", "H -1.151 3.369 2.073", "H -1.046 -1.164 2.946", "H -0.718 -0.482 0.800", "H 1.114 2.763 -0.669"], "saddle 7": ["N -0.550 1.183 1.023", "Si -0.895 -0.568 0.832", "N 0.060 -1.736 1.625", "O -2.108 -0.946 -0.270", "Si -3.561 -1.714 -0.093", "N 0.364 -0.595 -0.704", "Si 0.125 -1.908 -1.900", "F -2.002 -0.519 2.138", "F 0.152 2.012 -1.635", "N 1.686 1.447 2.335", "O -2.321 1.320 -2.215", "O 2.679 2.277 -1.220", "O 3.142 -0.035 0.145", "H -0.387 1.690 0.138", "H -1.276 1.676 1.547", "H 0.924 -2.135 1.275", "H -0.198 -2.101 2.537", "H -3.997 -2.118 -1.450", "H -4.578 -0.809 0.493", "H -3.418 -2.919 0.759", "H 0.283 0.322 -1.199", "H 1.428 -2.142 -2.566", "H -0.872 -1.467 -2.894", "H -0.303 -3.138 -1.207", "H 1.691 2.227 -1.385", "H 2.396 0.903 1.830", "H 2.004 2.418 2.387", "H 0.541 1.332 1.690", "H 1.621 1.086 3.290", "H -2.370 0.528 -1.651", "H -1.399 1.648 -2.054", "H 2.807 3.056 -0.660", "H 1.342 -0.585 -0.359", "H 3.918 -0.495 -0.208", "H 3.070 0.806 -0.377"], "intermediate 6": ["N 0.076 0.860 1.564", "Si -0.206 -0.798 1.115", "N -1.540 -1.303 0.103", "O 0.934 -1.945 1.550", "Si 1.089 -3.076 2.728", "N 0.878 -0.502 -0.553", "Si 1.849 -1.896 -1.117", "F -1.158 -1.053 2.526", "F 0.494 3.009 -1.899", "N -1.369 2.808 -0.027", "O -0.615 0.787 -2.789", "O 2.331 2.042 -0.358", "O -2.964 0.733 -1.166", "H -0.116 1.085 2.538", "H 0.947 1.306 1.277", "H -1.333 -1.744 -0.791", "H -2.249 -1.856 0.582", "H -0.065 -4.010 2.738", "H 1.216 -2.451 4.068", "H 2.325 -3.844 2.439", "H 0.271 -0.157 -1.322", "H 1.025 -3.121 -1.083", "H 3.069 -2.012 -0.297", "H 2.235 -1.615 -2.523", "H 1.670 2.449 -0.990", "H -0.657 3.016 -0.782", "H -2.180 2.324 -0.448", "H -0.923 2.137 0.650", "H -1.666 3.662 0.449", "H -0.195 1.644 -2.515", "H -1.499 0.799 -2.369", "H 3.170 2.019 -0.841", "H 1.522 0.298 -0.405", "H -3.840 0.402 -1.412", "H -2.525 0.001 -0.642"], "saddle 8": ["N 0.991 -1.162 1.569", "Si 1.285 -1.289 -0.127", "N 1.510 0.090 -1.119", "O 0.613 -2.595 -0.861", "Si 0.214 -4.179 -0.678", "N -1.130 -0.407 -0.177", "Si -2.036 -1.093 -1.511", "F 2.875 -1.746 -0.038", "F -1.235 2.609 -0.167", "N 1.358 2.569 0.415", "O -0.645 1.930 -2.627", "O 0.860 1.345 2.953", "O -1.769 2.061 2.322", "H 1.685 -1.649 2.139", "H 0.063 -1.406 1.909", "H 2.363 0.072 -1.679", "H 0.745 0.475 -1.674", "H 1.435 -4.991 -0.450", "H -0.703 -4.350 0.475", "H -0.456 -4.629 -1.919", "H -1.536 -0.672 0.723", "H -2.413 -2.474 -1.133", "H -3.281 -0.331 -1.800", "H -1.211 -1.110 -2.738", "H 0.350 2.752 0.168", "H 1.955 3.372 0.204", "H -0.086 1.594 2.834", "H 1.645 1.726 -0.133", "H 1.395 2.322 1.424", "H -0.890 2.253 -1.721", "H -0.081 2.625 -2.995", "H 0.945 0.487 2.468", "H -1.089 0.621 -0.177", "H -1.622 2.317 1.369", "H -2.106 2.859 2.754"]}, "notes_on_the_results": {"doubts": ["Another path's highest level is nearly as low, and its barrier differs by over 10 kJ/mol. Which of the two is taken is uncertain."]}, "run_times": ["search by a learned potential (OrbMol-v2) plus a model of solvation (35 atoms): 836 s on 32 vCPUs (AMD EPYC).", "convergence of saddles, with the descents to their ends, by B3LYP-D4 in C-PCM water, in PySCF, 8 runs (35 atoms): 817 to 1,614 s each on 16 vCPUs (AMD EPYC, Intel Xeon).", "relaxation of the lowest candidates by B3LYP-D4 in C-PCM water, in PySCF, 10 runs (35 atoms): 75 to 990 s each on 16 vCPUs (AMD EPYC, Intel Xeon).", "vibrations by B3LYP-D4 in C-PCM water, in PySCF, 16 runs (35 atoms): 636 to 2,056 s each on 32 vCPUs (AMD EPYC, Intel Xeon).", "search by a learned potential (OrbMol-v2) plus a model of solvation, 3 runs (13 to 18 atoms): 86 to 483 s each on 16 vCPUs (AMD EPYC).", "relaxation of the lowest candidates by B3LYP-D4 in C-PCM water, in PySCF (18 atoms): 219 s on 8 vCPUs (AMD EPYC).", "vibrations by B3LYP-D4 in C-PCM water, in PySCF, 2 runs (17 to 18 atoms): 161 to 297 s each on 16 vCPUs (AMD EPYC).", "relaxation of the lowest candidates by B3LYP-D4 in C-PCM water, in PySCF, 4 runs (2 to 17 atoms): 12 to 150 s each on 4 vCPUs (AMD EPYC).", "search by a learned potential (OrbMol-v2) plus a model of solvation, 2 runs (2 to 7 atoms): 11 to 22 s each on 4 vCPUs (AMD EPYC).", "vibrations by B3LYP-D4 in C-PCM water, in PySCF, 3 runs (2 to 13 atoms): 7 to 357 s each on 4 vCPUs (AMD EPYC).", "def2-TZVPD single points in PySCF, in four functionals in SMD water, and in ωB97M-V also in C-PCM and a vacuum, 16 runs (35 atoms): 668 to 1,806 s each on 8 vCPUs (AMD EPYC, Intel Xeon).", "ωB97M-V/def2-QZVPPD single point in SMD water, in PySCF, 16 runs (35 atoms): 297 to 981 s each on 32 vCPUs (AMD EPYC, Intel Xeon).", "def2-TZVPD single points in PySCF, in four functionals in SMD water, and in ωB97M-V also in C-PCM and a vacuum, 5 runs (2 to 18 atoms): 11 to 250 s each on 4 vCPUs (AMD EPYC, Intel Xeon).", "ωB97M-V/def2-QZVPPD single point in SMD water, in PySCF (18 atoms): 170 s on 8 vCPUs (Intel Xeon).", "ωB97M-V/def2-QZVPPD single point in SMD water, in PySCF (17 atoms): 204 s on 4 vCPUs (AMD EPYC)."]}